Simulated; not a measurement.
{"formula": "Sc3ZnN", "space_group": "Cmcm", "property": "plasma frequency and Fermi velocity", "method": {"name": "r²SCAN", "program": "The DFT code and BoltzTraP2 26.3.1", "known_error": "In our tests on 28 metals, its plasma frequencies missed the measured ones by 13% in the median and were mostly too high, most of all in the magnets Fe and FeSn, at 1.7 and 2.6 times the measured."}, "notes": ["BoltzTraP2 interpolated the bands from 551 irreducible k-points. The sums over the Fermi surface are at 300 K, without spin–orbit coupling. The plasma frequency is Drude's, unscreened. All electrons are taken to have one mean free path λ, which isn't calculated. Correlations that make electrons heavier are left out.", "These are the figures of the magnetic order that is given, and can change much with that order.", "The remaining notes are on the crystal's structure and ground state.", "r²SCAN can give a metal moments that are too large, or that the real one lacks, and can choose the wrong order."], "caution": "The crystal's structure or ground state is in some doubt; see the notes after the results.", "values": {"plasma_frequency_eV": 2.67, "rms_fermi_velocity_1e5_m_per_s": 2.75, "resistivity_times_mean_free_path_1e-16_ohm_m2": 21.0, "lowest_plasma_frequency_eV": 1.44, "highest_plasma_frequency_eV": 3.73, "resistivity_times_mean_free_path_along_best_axis_1e-16_ohm_m2": 12.1, "resistivity_times_mean_free_path_along_worst_axis_1e-16_ohm_m2": 52.3, "spin_polarisation_of_current_percent": -5}, "structure": {"cell": {"a": 3.272, "b": 11.718, "c": 8.818}, "sites": [["Sc", "4c", 0, 0.0467, 0.25], ["Sc", "8f", 0, 0.376, 0.0488], ["Zn", "4c", 0, 0.7442, 0.25], ["N", "4a", 0, 0, 0]], "relaxed_in": "r²SCAN", "starting_structure": "a calculated one from the Alexandria database"}, "ground_state": {"method": "r²SCAN", "program": "dft", "energy_above_hull_meV_per_atom": 102, "magnetic_order": "ferromagnetic", "kind_of_order_is_decided_in_this_method": false}, "notes_on_the_results": {"notes": ["The plasma frequency is 3.73 eV along a, 2.33 along c and 1.44 along b, with a root mean square of 2.67.", "The resistivity times λ is 12.1 × 10⁻¹⁶ Ω m² along a, 24.5 along c and 52.3 along b, with a harmonic mean of 21.0.", "The mean plasma frequency is 1.84 eV for the majority spin and 1.93 eV for the minority spin, which add in squares. In these sums the two spins have 0.17 and 0.44 states per eV and atom, with root-mean-square velocities of 3.56 and 2.35 × 10⁵ m/s. With one relaxation time, the current's spin polarisation is 5%, in favour of the minority spin.", "The remaining notes are on the crystal's structure and ground state.", "The crystal lies 102 meV per atom above another structure of this formula, one from OQMD in space group R-3c."]}, "run_times": {"this_property": ["r²SCAN single point with band energies, 5 runs (10 atoms, 600 k-points, spin-polarised): from 16 s (bands at 220 k-points) to 26 s (bands at 551 k-points) on 16 vCPUs (AMD EPYC), summing to 1.7 min.", "BoltzTraP2, band interpolation and Boltzmann transport, 3 runs (10 atoms): from 4 s (15 bands, 88 irreducible k-points) to 6 s (16 bands, 551 irreducible k-points) on 4 vCPUs (AMD EPYC), summing to 15 s.", "Together these used 28 vCPU-minutes."]}}